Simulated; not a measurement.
{"formula": "ScAl(BO3)2", "space_group": "R-3", "property": "lattice thermal conductivity", "of": {"temperature_K": 300}, "method": {"name": "the phonons' Boltzmann equation with three-phonon, four-phonon and isotope scattering, and wave-like tunnelling between branches, on forces from r²SCAN", "program": "The DFT code, phono3py 4.13 and FourPhonon 1.3, with our own scripts for the force constants", "known_error": "In our test of r²SCAN near 300 K on 44 crystals that are bonded in three dimensions, it lay typically 13% above single crystals' measured values and 50% above polycrystals', and one in ten was off by a factor of 2."}, "notes": ["The conductivity is a mean over directions, for the perfect lattice as it is at 0 K, whether or not that survives to this temperature.", "The force constants were fitted to the forces in 142 randomly displaced supercells, with Born charges found by perturbation theory with r²SCAN.", "The strongest bonds set the cubic forces' share, which says little of a loosely held atom.", "The carriers' medians are weighted by the heat that each mode carries, and that of the free path needn't be the product of the other two. These medians follow whichever modes still carry the heat, so more scattering can raise them.", "Branches are counted from the lowest at each wavevector.", "The phonons' mesh has 1,089 wavevectors, and a listed mode's share of the heat is that of all its equivalent wavevectors together. The modes nearest Γ also stand for the longer waves that the mesh misses, so their shares, and those of the lowest frequencies, depend on the mesh.", "Tunnelling between branches is in the conductivity, and is left out of the shares of the heat and of the medians.", "The grains' walls are taken to scatter every phonon. The values by axis within one grain include tunnelling.", "The crystal is taken as perfectly ordered, and any mixing of its elements on one kind of site, as in a solid solution, would usually lower the conductivity, and greatly if their masses differ widely.", "Wavevectors q are in the reciprocal axes of the conventional cell.", "The remaining notes are on the crystal's structure and ground state.", "The gap in r²SCAN is typically 20 to 30% too narrow, by our tests."], "values": {"conductivity_W_per_m_K": 22, "conductivity_by_axis_W_per_m_K": {"a": 23, "b": 23, "c": 20}, "isotopically_pure_conductivity_W_per_m_K": 22, "conductivity_in_100_nm_grains_W_per_m_K": 14, "conductivity_by_axis_within_one_100_nm_grain_W_per_m_K": {"a": 15, "b": 15, "c": 12}, "frequency_below_which_heat_is_carried_in_100_nm_grains_cm-1": {"50%": 164, "90%": 350}, "percent_of_heat_by_the_lowest_three_branches_in_100_nm_grains": 66, "lattice_thermal_diffusivity_mm2_per_s": 7.9, "isochoric_heat_capacity_MJ_per_m3_K": 2.75, "heat_carriers": {"median_free_path_nm": 45, "median_speed_km_per_s": 5.1, "median_lifetime_ps": 8.0, "percent_of_heat_capacity_that_carries_half_the_heat": 1.4}, "frequency_below_which_heat_is_carried_cm-1": {"50%": 138, "90%": 314}, "percent_of_heat_by_frequency_cm-1": {"0 to 100": 36, "100 to 150": 22, "150 to 200": 17, "200 to 250": 9, "250 to 300": 5, "300 to 350": 5, "350 to 400": 3, "over 400": 4}, "percent_of_heat_by_branch": {"1": 24, "2": 26, "3": 27, "4": 5, "5": 3, "6": 3, "7 to 30": 13}, "modes_that_carry_the_most_heat": [{"branch": 3, "at": "q = (1/11, 0, 0)", "equivalent_wavevectors": 6, "frequency_cm-1": 84, "speed_km_per_s": 11, "lifetime_ps": 21, "percent_of_heat": 5.0}, {"branch": 3, "at": "q = (0, 0, 1/3)", "equivalent_wavevectors": 2, "frequency_cm-1": 66, "speed_km_per_s": 8.6, "lifetime_ps": 68, "percent_of_heat": 3.9}, {"branch": 2, "at": "q = (1/11, 0, 0)", "equivalent_wavevectors": 6, "frequency_cm-1": 50, "speed_km_per_s": 6.7, "lifetime_ps": 36, "percent_of_heat": 3.4}, {"branch": 2, "at": "q = (1/11, 0, 1/3)", "equivalent_wavevectors": 6, "frequency_cm-1": 59, "speed_km_per_s": 5.6, "lifetime_ps": 48, "percent_of_heat": 2.8}, {"branch": 1, "at": "q = (0, 1/11, 1/3)", "equivalent_wavevectors": 6, "frequency_cm-1": 61, "speed_km_per_s": 5.7, "lifetime_ps": 40, "percent_of_heat": 2.4}, {"branch": 3, "at": "q = (0, 1/11, 1/3)", "equivalent_wavevectors": 6, "frequency_cm-1": 98, "speed_km_per_s": 9.3, "lifetime_ps": 14, "percent_of_heat": 2.2}, {"branch": 3, "at": "q = (1/11, 0, 1/3)", "equivalent_wavevectors": 6, "frequency_cm-1": 107, "speed_km_per_s": 10, "lifetime_ps": 9.8, "percent_of_heat": 1.8}, {"branch": 1, "at": "q = (1/11, 0, 1/3)", "equivalent_wavevectors": 6, "frequency_cm-1": 54, "speed_km_per_s": 5.5, "lifetime_ps": 30, "percent_of_heat": 1.7}], "heat_capacity_weighted_anharmonic_linewidth_percent_of_frequency": 0.83, "cubic_forces_at_classical_thermal_displacements_percent_of_harmonic": 12, "four_phonon_percent_of_heat_carrying_phonons_scattering": 3, "tunnelling_percent_of_conductivity": 2}, "structure": {"cell": {"a": 4.603, "c": 14.594}, "sites": [["Sc", "3a", 0, 0, 0], ["Al", "3b", 0, 0, 0.5], ["B", "6c", 0, 0, 0.2425], ["O", "18f", 0.0226, 0.3097, 0.2443]], "relaxed_in": "r²SCAN", "starting_structure": "a calculated one, made by putting other elements into a structure from the Materials Project or the Crystallography Open Database and relaxing it with the learned potential PET-OMat"}, "ground_state": {"method": "r²SCAN", "program": "dft", "energy_above_hull_meV_per_atom": 2, "magnetic_order": "none"}, "notes_on_the_results": {"notes": ["The conductivity would be 3% higher without four-phonon scattering, and 1% higher in the relaxation-time approximation.", "Our own correction for the longest sound waves, which phono3py's mesh samples poorly, gives 12% of the conductivity.", "By the fitted force constants, the lowest optical mode at Γ is 228 cm⁻¹, with 53% of its kinetic energy on Sc and 42% on O; and the lowest mode of the waves that double the cell, at q = (0, 1/2, 1), is 153 cm⁻¹, moving the atoms mostly perpendicular to c, with 52% of its kinetic energy on Sc, 26% on O and 15% on Al. A mode can be low because its atoms are heavy, so these shares needn't show which atom is held most loosely.", "A separate calculation of its harmonic spectrum, by frozen waves, found no imaginary mode at its own wavevectors."]}, "run_times": {"this_property": ["Drawing of randomly displaced supercells: 2 s on 4 vCPUs (Intel Xeon).", "r²SCAN single point, 146 runs: from 5 s (30 atoms, 12 k-points) to 44 s (50 atoms, 12 k-points) on 4 vCPUs, summing to 30 min.", "r²SCAN DFPT permittivity and Born charges with their ground state (10 atoms, 100 k-points, further k-points of its own for the field's response): 8 s on 4 vCPUs (AMD EPYC 9R45).", "phono3py and FourPhonon, phonon Boltzmann transport with three-phonon scattering and randomly sampled four-phonon processes, after a fit of force constants to given forces (10 atoms, 1,089 three-phonon q-points): 4.4 min on 16 vCPUs (AMD EPYC).", "Together these used 3.2 vCPU-hours."]}}